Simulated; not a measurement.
{"formula": "Hf2Cu2Zn", "space_group": "P4/mbm", "property": "electric field gradients and quadrupole couplings", "method": {"name": "r²SCAN", "program": "dft", "known_error": "In our tests on 74 crystals, 83 quadrupole couplings of various elements lay typically 10% from the measured ones, and within 25% four times in five, though small ones can be far off."}, "notes": ["The gradients are for atoms at rest. Vzz is the tensor's principal value of largest size. A coupling is the size of eQVzz/h, for the isotope's tabulated quadrupole moment Q (Stone, IAEA, INDC(NDS)-0833, 2021).", "Spin–orbit coupling is left out, which can move the gradients at and beside Hf. In our tests it moved some heavy elements' by next to nothing, and Bi's in Bi₂Se₃ by over half."], "caution": "Some of these results are doubtful; see the notes after them.", "values": {"sites": {"Hf": {"Vzz_1e21_V_per_m2": -17.8, "asymmetry": 0.83, "isotope": "177Hf", "quadrupole_coupling_size_MHz": 1447, "highest_NQR_line_MHz": 287}, "Cu": {"Vzz_1e21_V_per_m2": -2.19, "asymmetry": 0.23, "Vzz_axis": "at right angles to c (towards a neighbouring Cu)", "isotope": "63Cu", "quadrupole_coupling_size_MHz": 11.6, "highest_NQR_line_MHz": 5.87}, "Zn": {"Vzz_1e21_V_per_m2": 4.77, "asymmetry": 0.0, "isotope": "67Zn", "quadrupole_coupling_size_MHz": 14.1, "highest_NQR_line_MHz": 4.22}}}, "structure": {"cell": {"a": 6.828, "c": 3.514}, "sites": [["Hf", "4g", 0.1702, 0.6702, 0], ["Cu", "4h", 0.3726, 0.8726, 0.5], ["Zn", "2b", 0, 0, 0.5]], "relaxed_in": "r²SCAN", "starting_structure": "a calculated one from the Alexandria database"}, "ground_state": {"method": "r²SCAN", "program": "dft", "energy_above_hull_meV_per_atom": 43, "magnetic_order": "none"}, "notes_on_the_results": {"notes": ["By Löwdin's projections, Cu's d orbitals hold 9.61 electrons, and dxy + dx²−y² − (dxz + dyz)/2 − dz² is +0.01, with z along the axis of Vzz. These counts move charge from anions to cations, so they compare only between sites with like neighbours, and to about 0.03 electron. A positive imbalance makes Vzz more positive, but uneven p orbitals, which aren't counted, often outweigh it.", "At Hf and Zn, a coarser mesh of k-points may change the gradient by up to a quarter, or by 0.04 × 10²¹ V/m² where it is small.", "Where the asymmetry is near 1, Vzz's sign and axis say little."]}, "run_times": {"this_property": ["r²SCAN single point with electric field gradients (10 atoms, 2,400 k-points): 18 s on 16 vCPUs (AMD EPYC).", "r²SCAN single point with electric field gradients (10 atoms, 1,152 k-points): 75 s on 4 vCPUs (Intel Xeon).", "r²SCAN single point (10 atoms, 500 k-points): 67 s on 4 vCPUs (Intel Xeon).", "Together these used 14 vCPU-minutes."]}}